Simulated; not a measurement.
{"material": "Ag(111) on Ta₂C(01−12) (anti-CdI₂ structure)", "family": "metal films on conducting carbides and nitrides", "design": {"metal": "Ag(111)", "substrate": "Ta2C(01-12)"}, "interface": "Ag(111) on Ta₂C(01−12) (anti-CdI₂ structure)", "metal_structure": "fcc", "model": "A clean film on a clean face, at 0 K. It is strained to a common cell with at least six of its atoms to a layer, and never to a smaller one or a multiple of that, even where the two lattices match, so it usually meets the face at many different sites. The work of adhesion is the work to part them, or twice the metal's surface energy if that is less. The contact angle follows from it by the Young–Dupré equation.", "method": "r²SCAN+rVV10 with PAW at 450 eV, in the DFT code. The learned potential PET-MAD searched for the face's reconstruction and the film's placing, and DFT relaxed the lowest that it found, with the ceramic's lower half held and the film's outer layers rigid. There is no dipole correction. Each material's crystal and surface energy, and an insulator's band edges, were calculated once beforehand, and aren't among this design's timed runs.", "check_against_measurements": {"summary": "The work of adhesion was compared with published wetting, mostly read at second hand (Samsonov 1980, Xiao 1996, Nicholas 1998, Frage 2002, and others). Nearly all is of liquid drops, whose works were divided by 0.78, the median ratio of the liquids' measured tensions to the calculated surface energies. Only six pairs on these crystals were scored, too few for a verdict. Changes between Ag, Cu, Co and Ni on TiN were 0.89 J/m² off, against 1.68 for predicting none. The one change of substrate was 2.7 J/m² off, against a single doubtful angle for Co on ZrN, so the least change is supported only for a change of metal. On TiN and TiC, Ag, Cu, Co and Sn came out 0.5 to 1.2 J/m² too high. Pairs that reacted in the laboratory or were disputed were left out, though some are allowed here, such as Co on TiC. The angle was not scored, and the height is unchecked. Those six are all on the rock salt structure. Two that were found later, Cu on Mo₂C and Ag on Ti₂SnC, were missed by 0.1 and 0.2 J/m². The second was calculated to wet fully, so its value is just twice silver's surface energy. The other structures are unchecked, as are films of Sb, Bi and compounds.", "properties": {"work of adhesion": {"bar": "missed, with an error in a change of 1.30 J/m² where at most 0.45 was allowed, on 4 independent changes where 8 were needed", "least_change_taken_as_resolved": "1.5 J/m²"}}}, "caution": "Some of these results are doubtful; see the notes after them.", "work_of_adhesion_J_per_m2": 2.48, "work_to_part_J_per_m2": 2.56, "work_to_part_before_sides_relax_J_per_m2": 3.21, "work_to_part_by_PET_MAD_J_per_m2": 2.11, "given_back_as_sides_relax_J_per_m2": {"film": 0.54, "ceramic": 0.11}, "contact_angle_degrees": 0, "metal_surface_energy_J_per_m2": 1.24, "ceramic_surface_energy_mean_of_both_faces_J_per_m2": 3.46, "first_layer_above_highest_ceramic_atom_angstrom": 2.03, "first_layer_to_nearest_ceramic_atom": {"Ag–Ta": {"least_angstrom": 2.71, "mean_angstrom": 2.89, "film_atoms": 16, "film_atoms_near_the_least": 14, "near_means_within_angstrom": 0.35}, "Ag–C": {"least_angstrom": 2.48, "mean_angstrom": 3.26, "film_atoms": 16, "film_atoms_near_the_least": 4, "near_means_within_angstrom": 0.35}}, "in_the_top_angstrom_of_a_cell_of_the_bare_face": "2 Ta and 1 C", "area_angstrom2": 113.2, "film_principal_strains": [0.0313, -0.0463], "angle_as_laid_between_film_shortest_in_plane_bond_and_face_shortest_repeat_degrees": 18.6, "k_mesh": [3, 2, 1], "crystals": ["Ta₂C is indexed in P-3m1, with a = 3.103 Å, c = 4.933 Å, as DFT relaxed it. It started from the Crystallography Open Database's entry 8101059, which PET-MAD relaxed first."], "structure_relaxed_by_PET_MAD": {"cell_angstrom": [[-6.206, 7.295, 0.0], [-9.308, -7.295, 0.0], [0.0, 0.0, 28.199]], "elements": ["Ta", "Ta", "Ta", "Ta", "Ta", "C", "C", "C", "C", "C", "Ta", "Ta", "Ta", "Ta", "Ta", "Ta", "Ta", "Ta", "Ta", "Ta", "C", "C", "C", "C", "C", "Ta", "Ta", "Ta", "Ta", "Ta", "Ta", "Ta", "Ta", "Ta", "Ta", "C", "C", "C", "C", "C", "Ta", "Ta", "Ta", "Ta", "Ta", "Ta", "Ta", "Ta", "Ta", "Ta", "C", "C", "C", "C", "C", "Ta", "Ta", "Ta", "Ta", "Ta", "Ta", "Ta", "Ta", "Ta", "Ta", "C", "C", "C", "C", "C", "Ta", "Ta", "Ta", "Ta", "Ta", "Ag", "Ag", "Ag", "Ag", "Ag", "Ag", "Ag", "Ag", "Ag", "Ag", "Ag", "Ag", "Ag", "Ag", "Ag", "Ag", "Ag", "Ag", "Ag", "Ag", "Ag", "Ag", "Ag", "Ag", "Ag", "Ag", "Ag", "Ag", "Ag", "Ag", "Ag", "Ag", "Ag", "Ag", "Ag", "Ag", "Ag", "Ag", "Ag", "Ag", "Ag", "Ag", "Ag", "Ag", "Ag", "Ag", "Ag", "Ag", "Ag", "Ag", "Ag", "Ag", "Ag", "Ag", "Ag", "Ag", "Ag", "Ag", "Ag", "Ag", "Ag", "Ag", "Ag", "Ag"], "positions_angstrom": [[-4.653, -1.872, 5.5], [-7.756, 5.422, 5.5], [-4.653, 5.422, 5.5], [-10.859, -1.872, 5.5], [-7.756, -1.872, 5.5], [-6.204, -3.366, 5.597], [-9.307, 3.929, 5.597], [-6.204, 3.929, 5.597], [-12.41, -3.366, 5.597], [-9.307, -3.366, 5.597], [-10.858, 2.494, 6.101], [-7.756, 2.494, 6.101], [-4.653, 2.494, 6.101], [-10.858, -4.801, 6.101], [-7.756, -4.801, 6.101], [-12.411, 0.162, 7.158], [-9.308, 0.162, 7.158], [-6.205, 0.162, 7.158], [-3.102, 0.162, 7.158], [-9.308, -7.133, 7.158], [-4.653, -1.349, 7.527], [-7.756, 5.945, 7.527], [-13.962, -1.349, 7.527], [-10.859, -1.349, 7.527], [-7.756, -1.349, 7.527], [-6.205, -2.846, 7.847], [-9.308, 4.449, 7.847], [-6.205, 4.449, 7.847], [-12.41, -2.846, 7.847], [-9.308, -2.846, 7.847], [-10.86, 2.131, 8.99], [-7.757, 2.131, 8.99], [-4.654, 2.131, 8.99], [-10.86, -5.164, 8.99], [-7.757, -5.164, 8.99], [-12.411, 0.624, 9.308], [-9.308, 0.624, 9.308], [-6.206, 0.624, 9.308], [-3.103, 0.624, 9.308], [-9.308, -6.671, 9.308], [-4.658, -0.869, 9.643], [-1.553, -0.875, 9.65], [-13.957, -0.879, 9.65], [-10.86, -0.879, 9.651], [-7.757, -0.874, 9.653], [-6.197, -3.174, 10.777], [-9.315, 4.134, 10.785], [-6.216, 4.129, 10.8], [-12.408, -3.193, 10.798], [-9.3, -3.195, 10.795], [-10.855, 2.624, 11.124], [-7.769, 2.631, 11.122], [-4.664, 2.624, 11.136], [-10.852, -4.683, 11.132], [-7.74, -4.68, 11.126], [-12.399, 1.09, 11.474], [-9.315, 1.098, 11.477], [-6.222, 1.105, 11.472], [-3.106, 1.1, 11.453], [-9.304, -6.207, 11.446], [-4.678, -1.18, 12.642], [-7.751, 6.136, 12.751], [-13.935, -1.218, 12.671], [-10.826, -1.249, 12.64], [-7.755, -1.185, 12.675], [-6.194, -2.624, 12.941], [-9.333, 4.684, 12.941], [-6.22, 4.654, 12.966], [-12.386, -2.691, 12.972], [-9.275, -2.693, 12.971], [-10.869, 3.175, 13.194], [-7.808, 3.203, 13.168], [-4.684, 3.188, 13.199], [-10.84, -4.166, 13.21], [-7.685, -4.118, 13.176], [-15.045, 0.929, 14.339], [-12.062, 0.579, 14.419], [-16.831, -0.659, 15.667], [-14.12, -1.41, 15.617], [-17.671, 5.104, 15.528], [-14.968, 4.013, 15.649], [-19.039, -2.28, 15.397], [-16.19, -3.515, 15.736], [-19.728, 2.942, 15.874], [-17.051, 2.171, 15.827], [-21.538, -4.321, 15.717], [-18.642, -5.088, 15.48], [-21.955, 1.049, 14.508], [-18.946, 0.712, 14.37], [-24.658, -0.484, 15.186], [-21.849, -1.577, 15.365], [-15.506, 2.573, 18.033], [-12.892, 1.608, 17.981], [-18.015, 0.683, 17.96], [-15.22, -0.152, 17.93], [-12.479, -1.071, 17.925], [-15.97, 5.338, 17.918], [-20.26, -1.096, 17.722], [-17.539, -2.065, 17.959], [-14.758, -2.912, 18.034], [-18.214, 3.489, 18.064], [-22.55, -2.886, 17.954], [-19.841, -3.822, 17.918], [-17.184, -4.812, 17.985], [-20.735, 1.571, 17.981], [-19.522, -6.569, 17.768], [-22.995, -0.182, 17.591], [-16.702, 3.796, 20.346], [-13.987, 2.884, 20.346], [-19.029, 1.972, 20.346], [-16.314, 1.06, 20.346], [-13.599, 0.148, 20.346], [-10.884, -0.764, 20.346], [-21.356, 0.148, 20.346], [-18.641, -0.764, 20.346], [-15.926, -1.675, 20.346], [-13.211, -2.587, 20.346], [-23.683, -1.675, 20.346], [-20.968, -2.587, 20.346], [-18.253, -3.499, 20.346], [-15.538, -4.411, 20.346], [-20.58, -5.323, 20.346], [-17.865, -6.235, 20.346], [-14.633, 1.364, 22.699], [-11.918, 0.452, 22.699], [-16.96, -0.46, 22.699], [-14.246, -1.371, 22.699], [-17.736, 5.012, 22.699], [-15.021, 4.1, 22.699], [-19.288, -2.283, 22.699], [-16.573, -3.195, 22.699], [-20.063, 3.188, 22.699], [-17.348, 2.276, 22.699], [-21.615, -4.107, 22.699], [-18.9, -5.019, 22.699], [-22.39, 1.364, 22.699], [-19.675, 0.452, 22.699], [-24.718, -0.46, 22.699], [-22.002, -1.371, 22.699]]}, "structure_relaxed_by_DFT": {"cell_angstrom": [[-6.206, 7.295, 0.0], [-9.308, -7.295, 0.0], [0.0, 0.0, 28.199]], "elements": ["Ta", "Ta", "Ta", "Ta", "Ta", "C", "C", "C", "C", "C", "Ta", "Ta", "Ta", "Ta", "Ta", "Ta", "Ta", "Ta", "Ta", "Ta", "C", "C", "C", "C", "C", "Ta", "Ta", "Ta", "Ta", "Ta", "Ta", "Ta", "Ta", "Ta", "Ta", "C", "C", "C", "C", "C", "Ta", "Ta", "Ta", "Ta", "Ta", "Ta", "Ta", "Ta", "Ta", "Ta", "C", "C", "C", "C", "C", "Ta", "Ta", "Ta", "Ta", "Ta", "Ta", "Ta", "Ta", "Ta", "Ta", "C", "C", "C", "C", "C", "Ta", "Ta", "Ta", "Ta", "Ta", "Ag", "Ag", "Ag", "Ag", "Ag", "Ag", "Ag", "Ag", "Ag", "Ag", "Ag", "Ag", "Ag", "Ag", "Ag", "Ag", "Ag", "Ag", "Ag", "Ag", "Ag", "Ag", "Ag", "Ag", "Ag", "Ag", "Ag", "Ag", "Ag", "Ag", "Ag", "Ag", "Ag", "Ag", "Ag", "Ag", "Ag", "Ag", "Ag", "Ag", "Ag", "Ag", "Ag", "Ag", "Ag", "Ag", "Ag", "Ag", "Ag", "Ag", "Ag", "Ag", "Ag", "Ag", "Ag", "Ag", "Ag", "Ag", "Ag", "Ag", "Ag", "Ag", "Ag", "Ag"], "positions_angstrom": [[-4.653, -1.872, 5.5], [-7.756, 5.422, 5.5], [-4.653, 5.422, 5.5], [-10.859, -1.872, 5.5], [-7.756, -1.872, 5.5], [-6.204, -3.366, 5.597], [-9.307, 3.929, 5.597], [-6.204, 3.929, 5.597], [-12.41, -3.366, 5.597], [-9.307, -3.366, 5.597], [-10.858, 2.494, 6.101], [-7.756, 2.494, 6.101], [-4.653, 2.494, 6.101], [-10.858, -4.801, 6.101], [-7.756, -4.801, 6.101], [-12.411, 0.162, 7.158], [-9.308, 0.162, 7.158], [-6.205, 0.162, 7.158], [-3.102, 0.162, 7.158], [-9.308, -7.133, 7.158], [-4.653, -1.349, 7.527], [-7.756, 5.945, 7.527], [-13.962, -1.349, 7.527], [-10.859, -1.349, 7.527], [-7.756, -1.349, 7.527], [-6.205, -2.846, 7.847], [-9.308, 4.449, 7.847], [-6.205, 4.449, 7.847], [-12.41, -2.846, 7.847], [-9.308, -2.846, 7.847], [-10.86, 2.131, 8.99], [-7.757, 2.131, 8.99], [-4.654, 2.131, 8.99], [-10.86, -5.164, 8.99], [-7.757, -5.164, 8.99], [-12.411, 0.624, 9.308], [-9.308, 0.624, 9.308], [-6.206, 0.624, 9.308], [-3.103, 0.624, 9.308], [-9.308, -6.671, 9.308], [-4.659, -0.873, 9.62], [-1.552, -0.879, 9.62], [-13.957, -0.883, 9.621], [-10.856, -0.882, 9.625], [-7.758, -0.877, 9.625], [-6.193, -3.175, 10.751], [-9.312, 4.138, 10.759], [-6.214, 4.132, 10.762], [-12.406, -3.187, 10.765], [-9.294, -3.197, 10.763], [-10.852, 2.628, 11.095], [-7.767, 2.636, 11.087], [-4.661, 2.627, 11.089], [-10.851, -4.684, 11.093], [-7.738, -4.682, 11.087], [-12.397, 1.096, 11.442], [-9.311, 1.098, 11.467], [-6.22, 1.118, 11.442], [-3.105, 1.108, 11.42], [-9.299, -6.198, 11.417], [-4.67, -1.177, 12.625], [-7.746, 6.135, 12.695], [-13.928, -1.219, 12.632], [-10.819, -1.265, 12.602], [-7.753, -1.207, 12.618], [-6.185, -2.646, 12.937], [-9.322, 4.672, 12.932], [-6.222, 4.642, 12.944], [-12.395, -2.71, 12.964], [-9.271, -2.727, 12.956], [-10.848, 3.16, 13.171], [-7.81, 3.182, 13.147], [-4.696, 3.166, 13.154], [-10.841, -4.187, 13.174], [-7.672, -4.15, 13.144], [-15.137, 0.892, 14.226], [-12.177, 0.581, 14.316], [-16.836, -0.712, 15.607], [-14.151, -1.41, 15.559], [-17.725, 5.136, 15.446], [-15.031, 4.107, 15.544], [-19.042, -2.254, 15.346], [-16.116, -3.59, 15.674], [-19.671, 2.897, 15.796], [-17.012, 2.173, 15.775], [-21.58, -4.337, 15.632], [-18.634, -5.033, 15.454], [-21.836, 1.008, 14.405], [-18.825, 0.719, 14.249], [-24.738, -0.391, 14.984], [-21.857, -1.614, 15.254], [-15.494, 2.609, 17.932], [-12.906, 1.618, 17.888], [-18.048, 0.687, 17.849], [-15.246, -0.128, 17.842], [-12.501, -1.055, 17.83], [-15.995, 5.367, 17.813], [-20.289, -1.093, 17.663], [-17.542, -2.072, 17.87], [-14.744, -2.901, 17.931], [-18.205, 3.508, 17.956], [-22.574, -2.86, 17.834], [-19.867, -3.809, 17.797], [-17.208, -4.81, 17.901], [-20.772, 1.576, 17.873], [-19.543, -6.553, 17.684], [-23.038, -0.162, 17.365], [-16.719, 3.805, 20.206], [-14.004, 2.893, 20.206], [-19.046, 1.981, 20.206], [-16.331, 1.069, 20.206], [-13.617, 0.157, 20.206], [-10.902, -0.754, 20.206], [-21.374, 0.157, 20.206], [-18.659, -0.754, 20.206], [-15.944, -1.666, 20.206], [-13.229, -2.578, 20.206], [-23.701, -1.666, 20.206], [-20.986, -2.578, 20.206], [-18.271, -3.49, 20.206], [-15.556, -4.402, 20.206], [-20.598, -5.314, 20.206], [-17.883, -6.226, 20.206], [-14.651, 1.373, 22.558], [-11.936, 0.461, 22.558], [-16.978, -0.45, 22.558], [-14.263, -1.362, 22.558], [-17.754, 5.021, 22.558], [-15.039, 4.109, 22.558], [-19.305, -2.274, 22.558], [-16.59, -3.186, 22.558], [-20.081, 3.197, 22.558], [-17.366, 2.285, 22.558], [-21.632, -4.098, 22.558], [-18.917, -5.01, 22.558], [-22.408, 1.373, 22.558], [-19.693, 0.461, 22.558], [-24.735, -0.45, 22.558], [-22.02, -1.362, 22.558]]}, "work_of_adhesion_is_capped": "The calculated work to part is larger than the metal's own work of cohesion, so the work of adhesion is the latter. The work to part is the interface's, and a margin of under about 0.1 J/m² doesn't settle which would break first.", "notes_on_the_results": {"warnings": ["The first layer has been pulled out of shape. For 2 of its 16 Ag, the nearest atom of the film's other layers is 3.76 to 3.79 Å away, against 2.84 Å as it was laid. Parting the film just behind that layer wasn't calculated.", "In every placing that PET-MAD tried, some atom left its layer, so this interface is not abrupt."]}, "run_times": ["search of a film's placings with PET-MAD (139 atoms): 118 s on 16 vCPUs (AMD EPYC).", "r²SCAN+rVV10 relaxation of a slab, 5 runs (64 to 139 atoms): 38 to 1,310 s each on 16 vCPUs (AMD EPYC, Intel Xeon)."]}